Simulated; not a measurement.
{"formula": "SrCuBi", "space_group": "P6_3/mmc", "property": "Bader charges", "method": {"name": "r²SCAN+rVV10, with Bader's analysis of the density", "program": "our DFT code", "known_error": "In our tests on over 100 crystals, our DFT code's and VASP's mean charges of an element differed by 0.01 e in the median, and by about 0.3 e at most, in perchlorates, where our DFT code's match a calculation with all the electrons."}, "notes": ["A Bader charge is not an oxidation state: in a salt it's usually smaller, and in an alloy it also counts how the atoms share the space.", "Our own script averages the atoms' charges, and gives any maximum of the density on a bond between two like atoms of a non-metal or metalloid to those atoms.", "Electrons between the atoms, as in an electride, count as an atom's unless the density has a maximum there.", "The values leave out spin–orbit coupling."], "caution": "The crystal's structure or ground state is in some doubt; see the notes after the results.", "values": {"mean_charges_e": {"Sr": 1.41, "Cu": -0.29, "Bi": -1.12}, "mean_basin_volumes_Å3": {"Sr": 20.2, "Cu": 21.1, "Bi": 40.0}}, "structure": {"cell": {"a": 4.61, "c": 8.85}, "sites": [["Sr", "2a", 0, 0, 0], ["Cu", "2c", "1/3", "2/3", 0.25], ["Bi", "2d", "1/3", "2/3", 0.75]], "relaxed_in": "r²SCAN+rVV10", "starting_structure": "a calculated one from the Materials Project"}, "ground_state": {"method": "r²SCAN+rVV10", "program": "our DFT code", "energy_above_hull_meV_per_atom": 40, "magnetic_order": "none"}, "notes_on_the_results": {"notes": ["The remaining notes are on the crystal's structure and ground state.", "The ground state's bands, in r²SCAN+rVV10, touch or overlap only slightly, and that functional can close a real gap.", "Spin–orbit coupling takes the ground state's density of states at the Fermi level from 0.01 to 0.10 per eV per atom."]}, "run_times": {"this_property": ["Our DFT code, r²SCAN+rVV10 single point with Bader charges (6 atoms, 726 k-points): 24 s on 4 vCPUs (Intel Xeon)."]}}